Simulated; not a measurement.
{"formula": "AgP15", "space_group": "P-1", "property": "point defect", "of": {"defect": "Ag vacancy"}, "method": {"name": "HSE06 supercell at one k-point, with the atoms held where r²SCAN+rVV10 left them after a search in PBEsol, and corrected for its size", "program": "VASP 6.6.1, with our DFT code for the band gap and the permittivities, and pydefect 0.10.1 for the correction", "known_error": "This sort of defect wasn't checked systematically, but donors' levels deeper than 0.1 eV were 0.3 eV from measured ones on average, and anion vacancies' 0.5 eV."}, "notes": ["Charges from +3 to −1 were calculated, in a supercell of 64 atoms whose images lie 9.7 Å apart. There, at one k-point, VASP relaxed 14 defect structures with PBEsol, and then, with r²SCAN+rVV10, the best at each charge that the defect held. A relaxation stops, often at its first step in the second functional, once it is predicted to gain under 4 meV more in the first or 8 meV in the second, and that gain is counted. One that runs out of steps may have up to 50 meV left. The size correction (after Kumagai and Oba) uses a static permittivity of 8.7 to 13.1 by axis.", "The remaining notes are on the crystal's structure and ground state.", "The gap in r²SCAN+rVV10 is typically 20 to 30% too narrow, by our tests."], "structure": {"cell": {"a": 6.986, "b": 8.995, "c": 11.19, "alpha": 100.17, "beta": 99.12, "gamma": 106.04}, "sites": [["Ag", "2i", 0.1678, 0.2754, 0.5006], ["P", "2i", 0.0398, 0.8372, 0.3475], ["P", "2i", 0.0568, 0.4525, 0.2275], ["P", "2i", 0.1099, 0.2362, 0.8538], ["P", "2i", 0.1206, 0.6519, 0.6434], ["P", "2i", 0.1682, 0.8271, 0.0722], ["P", "2i", 0.1813, 0.4949, 0.9027], ["P", "2i", 0.1966, 0.0773, 0.1479], ["P", "2i", 0.2446, 0.6856, 0.3464], ["P", "2i", 0.2684, 0.0797, 0.3506], ["P", "2i", 0.2797, 0.8825, 0.7758], ["P", "2i", 0.3667, 0.5488, 0.6286], ["P", "2i", 0.4111, 0.7758, 0.21], ["P", "2i", 0.459, 0.5674, 0.8262], ["P", "2i", 0.449, 0.9979, 0.651], ["P", "2i", 0.4857, 0.177, 0.095]], "relaxed_in": "r²SCAN+rVV10", "starting_structure": "a calculated one from the Materials Project"}, "values": {"host_band_gap_eV": 1.65, "stable_charges": [0, -1], "transition_levels": [{"charges": "0/-1", "above_valence_band_eV": 0.37, "below_conduction_band_eV": 1.28}]}, "ground_state": {"method": "r²SCAN+rVV10", "program": "our DFT code", "energy_above_hull_meV_per_atom": 6, "magnetic_order": "none"}, "notes_on_the_results": {"notes": ["VASP then ran HSE06 on two of the defect's structures and on the perfect cell, with the atoms held. Those are the states that were stable in r²SCAN or might become so, and the hybrid hasn't tested any other charge. The valence-band top is the perfect cell's highest level, moved by r²SCAN's step from its k-point to the true top, and the gap of 1.6 eV is HSE06's by our DFT code.", "As the Fermi level rises through the gap, the defect's charge goes from 0 to −1. (0/−1) lies 0.37 eV above the valence-band top and 1.28 eV below the conduction-band bottom. No positive state was found to be stable in the gap.", "Counting from the valence-band top, the study from r²SCAN+rVV10's energies, in the same gap, has (0/−1) at 0.12 eV.", "At a charge of 0, with one unpaired electron and 56% of the atoms' spin on one P, its 4 nearest P (at first 2.50 to 2.68 Å away) move by up to 0.2 Å inwards. At a charge of −1, its 4 nearest P (at first 2.50 to 2.68 Å away) move by up to 0.1 Å outwards and 0.2 Å inwards."]}, "run_times": {"this_property": ["Our DFT code, r²SCAN single point (32 atoms, 18 k-points): 18 s on 4 vCPUs (Intel Xeon 6975P-C).", "Our DFT code, r²SCAN single point (32 atoms, 72 k-points): 4 s on one H100 GPU.", "Our DFT code, r²SCAN single point with band energies, 3 runs (32 atoms, 18 k-points): from 4 s (bands at 30 k-points) to 5 s (bands at 82 k-points) on one H100 GPU, summing to 14 s.", "Our DFT code, r²SCAN single point with band energies (32 atoms, 18 k-points, bands at 15 k-points): 47 s on 4 vCPUs (Intel Xeon 6975P-C).", "Our DFT code, r²SCAN single point with band energies, 2 runs (32 atoms): 8 s (18 k-points, bands at 15 k-points) and 19 s (30 k-points, bands at 4 k-points) on 16 vCPUs.", "Our DFT code, HSE06 single point with band energies (32 atoms, 18 k-points, bands at 4 k-points): 8.5 min on 32 vCPUs (Intel Xeon).", "Our DFT code, r²SCAN DFPT Γ-point phonons, permittivity and Born charges with their ground state (32 atoms, 48 k-points, 480-point k-mesh for the field's response in a reduced basis): 62 min on 32 vCPUs (AMD EPYC).", "pydefect, finite-size charge corrections, 14 runs: 2 to 4 s each on 4 vCPUs (Intel Xeon), summing to 43 s.", "Its runs, timed or not, include those on the perfect crystal, and the semilocal search for the defect's structures."]}}